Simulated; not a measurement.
{"material": "amorphous Al₂O₃", "defect": "Sc in place of Al", "method": "These results are calculated by density functional theory, in the hybrid HSE06 unless a key names another functional. The film is modelled by 6 periodic cells, with no surface, which were chosen from 8 for a low energy and a wide gap. First the learned potential PET-MAD-S 1.6 quenched them from the melt at about 60 K/ps, with springs to keep hot anions from pairing. r²SCAN then aged each by keeping whichever of over 100 local disturbances lowered it, and r²SCAN+rVV10 relaxed it to zero stress. Plain r²SCAN then relaxed its atoms once more. Each site is a random Al atom of a cell. The film only relaxes about the defect, and isn't melted or annealed with it, so an impurity that was there during growth may be bonded otherwise. Our plane-wave PAW DFT code relaxed each charge at fixed volume and spin, first in r²SCAN (500 eV) from distorted starts and from the neighbouring charges' structures, and then in HSE06 (450 eV) from the best of those, at the k-point (¼, ¼, ¼), with Γ too for the band edges. Spin–orbit coupling and zero-point motion are left out. Charged cells have Kumagai and Oba's correction, and vertical levels that of Gake et al., both in our own code, with the film's dielectric constants from perturbation theory in r²SCAN, at Γ in one to three of its cells.", "known_error": "In our tests, mostly on vacancies, H and main-group guests in oxides and nitrides, a site's thermodynamic level in HSE06 moved by 0.05 eV in VASP at the same structures (root mean square), by 0.2 in a cell four times as large, and by 0.2 with 60% more starts, which moved a mean of six sites by 0.1. Most hardly moved, and a few by 1 eV or more. Those starts moved HSE06's vertical levels by 0.4 eV, and formation energies in both HSE06 and r²SCAN by 0.2, apart from two sites in Si₃N₄. Where we compared them, HSE06's gaps of such cells lay from about 1.5 eV under measured ones (SiO₂ and AlN) to about 1 over (Nb₂O₅), so whether a level near an edge is in a real film's gap isn't settled.", "check_against_measurements": "In HSE06, eleven vertical levels in amorphous oxides were 0.9 eV from measured absorption, photoemission and detrapping energies (root mean square), which misses our bar of 0.6, though an absorption also has the attraction that these leave out. The error in a change was 1.2 eV, against 2.1 for predicting none. HSE06's thermodynamic levels in two silicate glasses failed against redox potentials in melts: under 80% of pairs were in order, and changes were worse than predicting none. A melt compensates each charge and these cells don't, and the errors follow the defect's charge, by about 1 eV for each unit.", "definitions": "A level is the Fermi level at which two relaxed charges are equal in energy, whatever barrier lies between them. A vertical level keeps the atoms of its first charge, and has no attraction between electron and hole. Each method's edges are its own highest filled and lowest empty levels of the same cell with nothing added. They can be tail states, and they and the film's own traps can lie on the miscoordinated atoms that a fast quench leaves. U is the level at which a charge gains an electron less that at which it loses one. It is given only at sites where every carrier is on or beside the defect, and the spin on the Sc changes in both steps with no bond between anions made or broken, so its mean needn't be the difference of the mean levels. A carrier counts as spread if under about half of it lies in a sphere of 15 atoms' volume. So small a cell can't hold a shallow, hydrogen-like state. A state with no unpaired electron is spin-restricted. Each method has its own state of each charge, which is the lowest that it found, except that one with a spread carrier has to be 0.7 eV lower to count, and one with a carrier trapped elsewhere 0.5 eV. Charges that weren't tried can be lower, as the film itself can trap further carriers. A bond is any contact within 0.45 Å of the covalent radii's sum that no third atom bridges at over 80°. Formation energies have the Fermi level at the method's own valence edge, and exchange atoms with hcp Sc and fcc Al. They leave out what the glass itself gained, where undoing the defect shows a gain. If the Sc held all the change, its formal valence would be the charge plus 3.", "charges_tried": ["+1", "0", "−1"], "sites": 6, "levels": [{"charges": "+1/0", "above_valence_edge_in_hse06_ev": {"mean": 0.55, "standard_deviation": 0.24, "sites": 6}, "below_conduction_edge_in_hse06_ev": {"mean": 4.91, "standard_deviation": 0.28, "sites": 6}, "above_valence_edge_by_site_in_hse06_ev": [0.23, 0.68, 0.93, 0.54, 0.49, 0.43], "above_valence_edge_where_all_carriers_are_on_or_beside_the_defect_in_hse06_ev": {"mean": 0.46, "standard_deviation": 0.32, "sites": 2}, "above_valence_edge_in_r2scan_ev": {"mean": -0.11, "standard_deviation": 0.14, "sites": 6}, "notes_on_hse06": ["At 4 of the 6 sites a carrier lies mainly on the film's atoms beyond the defect's first neighbours at charge +1, in a trap that the film has anyway or that the defect made.", "At 2 of the 6 sites the spin changes on the atoms beside the Sc, and hardly on the Sc itself."]}, {"charges": "0/−1", "above_valence_edge_in_hse06_ev": {"mean": 5.61, "standard_deviation": 0.27, "sites": 6}, "below_conduction_edge_in_hse06_ev": {"mean": -0.15, "standard_deviation": 0.3, "sites": 6}, "above_valence_edge_by_site_in_hse06_ev": [5.35, 6.07, 5.51, 5.72, 5.37, 5.64], "above_valence_edge_where_all_carriers_are_on_or_beside_the_defect_in_hse06_ev": {"mean": 5.6, "standard_deviation": 0.3, "sites": 5}, "above_valence_edge_in_r2scan_ev": {"mean": 4.69, "standard_deviation": 0.26, "sites": 6}, "notes_on_hse06": ["At 4 of the 6 sites it lies above the conduction edge, so charge −1 is at best metastable.", "At 1 of the 6 sites a carrier lies mainly on the film's atoms beyond the defect's first neighbours at charge −1, in a trap that the film has anyway or that the defect made."]}], "vertical_levels": [{"from_charge": "+1", "to_charge": "0", "above_valence_edge_in_hse06_ev": {"mean": 2.29, "standard_deviation": 0.63, "sites": 2}, "below_conduction_edge_in_hse06_ev": {"mean": 3.33, "standard_deviation": 0.72, "sites": 2}, "above_valence_edge_by_site_in_hse06_ev": [1.84, 2.73, null, null, null, null], "notes_on_hse06": ["At 4 of the 6 sites there is no value, as a carrier lay away from the defect, the orbital nearest the gap wasn't the defect's, the changed state wasn't found on it, or a calculation failed. The mean leaves such sites out."]}, {"from_charge": "−1", "to_charge": "0", "above_valence_edge_in_hse06_ev": {"mean": 3.96, "standard_deviation": 0.14, "sites": 4}, "below_conduction_edge_in_hse06_ev": {"mean": 1.5, "standard_deviation": 0.04, "sites": 4}, "above_valence_edge_by_site_in_hse06_ev": [null, 4.12, 4.0, 3.92, 3.79, null], "notes_on_hse06": ["At 2 of the 6 sites there is no value, as a carrier lay away from the defect, the orbital nearest the gap wasn't the defect's, the changed state wasn't found on it, or a calculation failed. The mean leaves such sites out."]}], "states_in_hse06": [{"charge": "+1", "sites_by_where_its_carriers_lie": {"some trapped elsewhere in the film": 4, "on or beside the defect": 2}, "sites_where_it_is_the_lowest_of_the_charges_tried_somewhere_in_the_gap": 6, "sites_by_unpaired_electrons": {"1": 6}, "sites_by_element_with_most_spin": {"O": 6}, "the_guests_spin_and_bonds_are_of": "the 2 of these sites with no carrier elsewhere", "spin_on_the_added_Sc_where_the_state_has_unpaired_electrons": {"mean": -0.01, "standard_deviation": 0.0, "sites": 2}, "bonds_of_the_added_Sc": {"O": {"mean_number": 6.5, "mean_length_angstrom": 2.14}}, "formation_energy_in_r2scan_ev": {"mean": -0.13, "standard_deviation": 0.3, "sites": 6}}, {"charge": "0", "sites_where_it_is_the_lowest_of_the_charges_tried_somewhere_in_the_gap": 6, "sites_by_unpaired_electrons": {"0": 6}, "bonds_of_the_added_Sc": {"O": {"mean_number": 5.5, "mean_length_angstrom": 2.1}}, "formation_energy_in_r2scan_ev": {"mean": -0.24, "standard_deviation": 0.33, "sites": 6}}, {"charge": "−1", "sites_by_where_its_carriers_lie": {"on or beside the defect": 5, "some trapped elsewhere in the film": 1}, "sites_where_it_is_the_lowest_of_the_charges_tried_somewhere_in_the_gap": 2, "sites_by_unpaired_electrons": {"1": 6}, "sites_by_element_with_most_spin": {"Sc": 5, "Al": 1}, "the_guests_spin_and_bonds_are_of": "the 5 of these sites with no carrier elsewhere", "spin_on_the_added_Sc_where_the_state_has_unpaired_electrons": {"mean": 0.34, "standard_deviation": 0.07, "sites": 5}, "bonds_of_the_added_Sc": {"O": {"mean_number": 5.4, "mean_length_angstrom": 2.15}}, "formation_energy_in_r2scan_ev": {"mean": 4.45, "standard_deviation": 0.32, "sites": 6}}], "film": {"cells": 6, "atoms_in_a_cell": {"Al": 44, "O": 66}, "atoms_of_all_its_cells_by_number_of_bonds_in_r2scan": {"Al": {"4": 123, "5": 122, "6": 19}, "O": {"2": 13, "3": 342, "4": 41}}, "density_in_r2scan_rvv10_g_per_cm3": 3.18, "static_dielectric_constant_in_r2scan": 7.95, "electronic_dielectric_constant_in_r2scan": 2.79, "gap_in_hse06_ev": 5.46, "gap_in_r2scan_ev": 4.36, "cells_found_to_trap_one_hole_stably_with_nothing_added_in_hse06": "6 of 6", "level_of_that_hole_above_valence_edge_in_hse06_ev": {"mean": 0.62, "standard_deviation": 0.25, "sites": 6}, "cells_found_to_trap_one_electron_stably_with_nothing_added_in_hse06": "0 of 6"}, "run_times": ["a batch of r²SCAN relaxations in our DFT code, 72 runs (110 atoms): 11 to 517 s each on 16 vCPUs (AMD EPYC, Intel Xeon).", "a batch of r²SCAN single points in our DFT code, 6 runs (110 atoms): 9 to 12 s each on 16 vCPUs (AMD EPYC).", "a batch of HSE06 relaxations in our DFT code, 31 runs (110 atoms): 43 to 1,321 s each on 16 vCPUs (AMD EPYC).", "a batch of HSE06 single points in our DFT code, 11 runs (110 atoms): 19 to 298 s each on 16 vCPUs (AMD EPYC)."]}